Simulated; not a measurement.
{"material": "amorphous Si₅₃Ba₃₈Y₉ oxide", "family": "silicate glasses and oxynitrides", "design": {"base": "Si", "second": "Y", "second_percent": 9, "third": "Ba", "third_percent": 38, "fourth": null, "fourth_percent": 0, "nitrogen": 0}, "nominal_atomic_percent": {"Ba": 14.76, "O": 61.17, "Si": 20.58, "Y": 3.5}, "method": "One cell of this glass, which learned potentials quenched from the melt and DFT then relaxed. One cell's values scatter about the glass's. Springs kept the hot anions from pairing. So fast a quench leaves more disorder than a real glass has, and the composition may really crystallise or unmix. VASP then calculated the cells in r²SCAN+rVV10 at one k-point, without spin. A cell counts as relaxed if no force is over 0.15 eV/Å. A learned potential proposes how the ions follow a strain or a field, and directions in which it slides are pinned. That can leave one cell's modulus a fifth too high. The moduli are Voigt's averages, an upper bound. Neighbours are counted within 1.32 times the cation's usual distance to its three nearest anions, and their means are over the cations. The mean bond length averages each kind of bond's median. The formation energy is from the elements' crystals and molecules, whose runs had their own cutoff and k-meshes, with no correction. The electrons' responses are plain r²SCAN's. The spectrum is of independent electrons on a finer mesh, with the empty bands raised by HSE06's shift. Tauc's line is fitted where α is 30,000 to 200,000 per cm, and no gap is given where it ends well below the cells' lowest transitions. The index is at 633 nm, from ε∞ in a finite field, with that spectrum's dispersion.", "check_against_measurements": {"summary": "Against measurements on dense films and bulk glasses of oxides and oxynitrides, this method's mean error, and its root-mean-square error in a change, were: density 1% low and 5% (45 cases); Young's modulus 18% low and 21% (29 cases); index 1% high and 3% (34 cases); dielectric constant κ 3% low and 37% (76 cases); Tauc gap 13% low and 23% (31 cases, and 1 with no value). Over amorphous materials of all sorts, they were 1% high and 2% for 50 bond lengths, and 1% high and 13% for 53 coordination numbers. No formation energy or thermal conductivity was compared.", "properties": {"density": {"bar": "met", "least_change_taken_as_resolved": "12%"}, "Young's modulus": {"bar": "missed, with an error in a change of 21% (23% among films), against a bar of 11% and 64% for predicting no change", "least_change_taken_as_resolved": "26%"}, "refractive index": {"bar": "missed, with an error in a change of 4.1% among films, against a bar of 3.5% and 19% for predicting no change", "least_change_taken_as_resolved": "7%"}, "dielectric constant κ": {"bar": "missed, with an error in a change of 37% (45% among films), against a bar of 15% and 90% for predicting no change", "least_change_taken_as_resolved": "57%"}, "Tauc gap": {"bar": "missed, with an error in a change of 23%, against a bar of 9% and 39% for predicting no change", "least_change_taken_as_resolved": "26%"}, "mean bond length": {"bar": "missed, with an error in a change of 2.7% among films, against a bar of 2% and 22% for predicting no change", "least_change_taken_as_resolved": "4%"}, "mean coordination number": {"bar": "missed, with an error in a change of 13% (15% among films), against a bar of 10% and 69% for predicting no change", "least_change_taken_as_resolved": "17%"}}}, "atoms_in_the_cell": {"Ba": 15, "O": 63, "Si": 21, "Y": 4}, "density_g_per_cm3": 3.962, "youngs_modulus_gpa": 46.197, "mean_coordination": 5.7, "mean_bond_length_angstrom": 2.326, "formation_energy_ev_per_atom": -3.229, "static_dielectric_constant": 9.534, "refractive_index": 1.66, "tauc_gap_ev": 6.177, "bulk_modulus_gpa": 40.852, "shear_modulus_gpa": 17.612, "electronic_dielectric_constant": 2.71, "hse06_gap_between_levels_at_gamma_ev": 5.46, "failures": [], "structure_from_the_learned_potential": {"cubic_cell_side_angstrom": 11.952, "positions_angstrom": {"Ba": [[7.809, 9.584, 10.165], [1.621, 11.186, 6.463], [5.667, 8.228, 2.325], [9.696, 5.459, 3.806], [8.758, 8.976, 5.965], [7.947, 3.873, 10.481], [9.852, 9.261, 2.044], [4.228, 9.783, 10.74], [3.706, 0.864, 1.251], [4.682, 4.494, 1.992], [5.7, 7.101, 7.428], [1.635, 7.756, 8.125], [7.417, 1.021, 7.681], [2.822, 3.691, 6.599], [1.14, 2.537, 10.249]], "O": [[5.631, 2.527, 5.924], [10.169, 11.271, 9.951], [11.498, 6.268, 8.211], [2.019, 4.446, 3.217], [2.46, 5.777, 10.704], [4.893, 3.035, 11.918], [0.445, 0.641, 4.86], [5.124, 5.499, 10.209], [4.64, 10.913, 6.052], [11.303, 10.552, 0.374], [9.914, 8.925, 8.816], [5.66, 10.852, 3.577], [3.559, 3.619, 9.61], [11.789, 6.97, 11.38], [7.042, 3.631, 4.355], [1.197, 6.677, 4.417], [7.344, 0.249, 2.083], [1.901, 8.826, 10.598], [8.168, 7.053, 2.216], [5.712, 8.642, 5.043], [6.759, 6.134, 0.165], [11.514, 0.389, 2.292], [2.884, 9.479, 1.418], [3.22, 6.641, 2.491], [8.607, 6.259, 6.113], [11.408, 3.915, 2.541], [7.438, 4.128, 7.053], [10.741, 7.897, 4.213], [5.044, 2.183, 3.224], [10.928, 4.497, 10.044], [4.065, 9.169, 7.964], [6.026, 2.511, 9.472], [5.246, 5.174, 5.755], [4.896, 11.674, 8.521], [2.893, 1.413, 7.76], [3.802, 1.271, 10.342], [0.037, 10.448, 8.384], [3.438, 5.833, 8.18], [9.997, 4.268, 7.474], [5.601, 11.586, 0.115], [1.125, 0.399, 11.923], [0.949, 9.059, 3.264], [7.096, 0.877, 4.565], [8.991, 1.679, 9.709], [10.574, 1.136, 11.826], [1.27, 3.609, 0.728], [9.233, 5.207, 0.629], [8.882, 7.637, 11.589], [1.527, 2.009, 2.824], [9.461, 11.116, 7.366], [1.981, 11.469, 2.961], [2.418, 11.349, 9.377], [4.443, 7.356, 0.103], [0.734, 6.338, 1.826], [8.194, 11.918, 11.559], [8.295, 10.462, 3.926], [7.348, 9.802, 0.923], [6.05, 7.899, 10.068], [8.423, 5.935, 8.796], [6.639, 9.963, 7.672], [0.71, 8.807, 5.922], [0.653, 3.789, 8.035], [3.431, 9.637, 4.061]], "Si": [[4.885, 9.965, 4.746], [11.329, 4.666, 8.417], [11.642, 0.142, 0.693], [0.359, 8.125, 4.533], [3.48, 0.503, 8.918], [2.313, 9.854, 2.861], [6.343, 4.059, 5.839], [7.065, 11.372, 0.701], [6.143, 2.187, 4.353], [8.682, 5.246, 7.349], [0.799, 0.631, 3.344], [8.314, 6.55, 0.689], [7.191, 11.522, 3.555], [4.723, 2.661, 10.364], [0.98, 3.469, 2.324], [10.384, 10.469, 8.476], [9.467, 0.59, 10.743], [3.562, 5.262, 9.679], [5.598, 6.778, 11.103], [5.085, 10.33, 7.55], [1.809, 6.091, 3.02]], "Y": [[2.042, 7.374, 0.239], [11.466, 5.075, 0.365], [10.26, 7.005, 9.878], [0.718, 10.528, 10.499]]}}, "structure_relaxed_by_dft": {"cubic_cell_side_angstrom": 11.892, "positions_angstrom": {"Ba": [[7.795, 9.561, 10.076], [1.656, 11.143, 6.392], [5.611, 8.188, 2.309], [9.612, 5.354, 3.789], [8.758, 8.913, 5.917], [7.886, 3.863, 10.411], [9.772, 9.19, 2.008], [4.215, 9.757, 10.729], [3.67, 0.886, 1.268], [4.756, 4.515, 1.986], [5.655, 7.053, 7.394], [1.601, 7.757, 8.043], [7.399, 1.011, 7.621], [2.797, 3.661, 6.527], [1.143, 2.488, 10.189]], "O": [[5.575, 2.498, 5.907], [10.184, 11.25, 9.892], [11.439, 6.223, 8.156], [2.054, 4.415, 3.237], [2.403, 5.734, 10.635], [4.9, 3.075, 11.84], [0.367, 0.687, 4.896], [5.071, 5.505, 10.075], [4.652, 10.893, 6.019], [11.24, 10.504, 0.385], [9.936, 8.884, 8.803], [5.618, 10.799, 3.532], [3.532, 3.597, 9.526], [11.714, 6.945, 11.374], [7.015, 3.611, 4.362], [1.202, 6.643, 4.434], [7.321, 0.275, 2.06], [1.884, 8.773, 10.532], [8.07, 6.977, 2.216], [5.708, 8.601, 5.034], [6.714, 6.056, 0.129], [11.432, 0.406, 2.312], [2.902, 9.485, 1.42], [3.262, 6.629, 2.552], [8.524, 6.21, 6.063], [11.379, 3.883, 2.531], [7.357, 4.111, 7.066], [10.655, 7.794, 4.132], [5.024, 2.183, 3.198], [10.876, 4.475, 10.002], [4.034, 9.123, 7.899], [5.998, 2.495, 9.386], [5.168, 5.13, 5.722], [4.895, 11.603, 8.506], [2.898, 1.387, 7.703], [3.78, 1.278, 10.303], [0.082, 10.418, 8.306], [3.349, 5.805, 8.088], [9.923, 4.227, 7.44], [5.579, 11.617, 0.065], [1.154, 0.391, 0.026], [0.94, 8.974, 3.211], [7.065, 0.857, 4.555], [8.97, 1.699, 9.639], [10.556, 1.162, 11.773], [1.32, 3.567, 0.736], [9.192, 5.165, 0.625], [8.816, 7.606, 11.547], [1.536, 1.987, 2.857], [9.4, 11.054, 7.339], [1.937, 11.405, 3.042], [2.415, 11.288, 9.357], [4.398, 7.283, 0.101], [0.78, 6.278, 1.835], [8.192, 11.861, 11.49], [8.257, 10.388, 3.881], [7.26, 9.77, 0.892], [6.025, 7.894, 10.036], [8.371, 5.938, 8.757], [6.631, 9.895, 7.628], [0.595, 8.806, 5.867], [0.634, 3.718, 7.983], [3.402, 9.563, 4.079]], "Si": [[4.87, 9.916, 4.725], [11.267, 4.619, 8.369], [11.594, 0.15, 0.717], [0.319, 8.069, 4.486], [3.477, 0.497, 8.882], [2.299, 9.806, 2.867], [6.284, 4.033, 5.836], [7.025, 11.353, 0.67], [6.108, 2.163, 4.341], [8.617, 5.22, 7.319], [0.757, 0.642, 3.386], [8.251, 6.495, 0.685], [7.155, 11.46, 3.519], [4.706, 2.662, 10.296], [1.018, 3.445, 2.333], [10.371, 10.43, 8.422], [9.455, 0.617, 10.68], [3.498, 5.237, 9.587], [5.558, 6.738, 11.024], [5.078, 10.277, 7.511], [1.845, 6.06, 3.044]], "Y": [[2.026, 7.336, 0.23], [11.43, 5.018, 0.372], [10.214, 6.956, 9.852], [0.71, 10.476, 10.446]]}}, "run_times": ["melt and quench on the learned potential PET-MAD-S 1.6 (with VASP's single points, to correct its pressure), 6 runs (98 to 103 atoms): 4,387 to 6,146 s each on 4 vCPUs (AMD EPYC, Intel Xeon).", "r²SCAN+rVV10 relaxation in VASP, 6 runs (98 to 103 atoms): 781 to 2,326 s each on 16 vCPUs (AMD EPYC, Intel Xeon).", "r²SCAN response to a field in VASP, 4 runs (98 to 103 atoms): 1,002 to 2,600 s each on 16 vCPUs (AMD EPYC, Intel Xeon).", "r²SCAN+rVV10 force constants in VASP, 4 runs (98 to 103 atoms): 549 to 918 s each on 16 vCPUs (AMD EPYC).", "r²SCAN+rVV10 elastic constants in VASP, 5 runs (98 to 103 atoms): 1,141 to 1,576 s each on 16 vCPUs (AMD EPYC).", "HSE06 levels in VASP, 4 runs (98 to 103 atoms): 192 to 319 s each on 16 vCPUs (AMD EPYC, Intel Xeon).", "r²SCAN optical spectrum in VASP, 4 runs (98 to 103 atoms): 652 to 1,173 s each on 16 vCPUs (AMD EPYC).", "r²SCAN+rVV10 elastic constants in VASP, with no result: 1,706 s on 16 vCPUs (AMD EPYC)."]}